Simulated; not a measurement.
{"formula": "Fe2PtCl8", "space_group": "C2/m", "property": "electric field gradients and quadrupole couplings", "method": {"name": "r²SCAN+U+rVV10 (U = 2.5 eV on Fe)", "program": "dft", "known_error": "In our tests on 74 crystals, none a known magnet or with a U, 83 quadrupole couplings lay typically 10% from the measured ones, but small ones can be far off, and in four salts with nearly degenerate d orbitals Fe's Mössbauer splittings were mostly 1.6 to 3 times too large."}, "notes": ["The gradients are for atoms at rest. Vzz is the tensor's principal value of largest size. A coupling is the size of eQVzz/h, for the isotope's tabulated quadrupole moment Q (Stone, IAEA, INDC(NDS)-0833, 2021). A site's number counts its element's sites in the structure's order.", "Spin–orbit coupling is left out, which can move the gradients at and beside Pt. In our tests it moved some heavy elements' by next to nothing, and Bi's in Bi₂Se₃ by over half.", "The gradients are those of the magnetic state, whose order, uneven filling of the orbitals or slight distortion can give a site a gradient or an asymmetry that the structure's symmetry forbids. Where it makes a site's atoms differ, the largest is given. An NQR line leaves out the hyperfine field of that order, which would split it.", "The remaining notes are on the crystal's structure and ground state.", "In our tests on five chlorides and bromides, the gap in r²SCAN with a U was up to 1.5 eV too narrow.", "With spin–orbit coupling a gap in r²SCAN+U+rVV10 is usually too narrow, so it needn't be nearer the real one than the gap without.", "r²SCAN+U+rVV10 can choose the wrong magnetic order, or give one to a crystal that really has none."], "caution": "Some of these results are doubtful; see the notes after them.", "values": {"sites": {"Fe": {"Vzz_1e21_V_per_m2": 8.85, "asymmetry": 0.77}, "Pt": {"Vzz_1e21_V_per_m2": null}, "Cl1": {"Vzz_1e21_V_per_m2": 9.07, "asymmetry": 0.27, "Vzz_axis": "towards a neighbouring Fe", "isotope": "35Cl", "quadrupole_coupling_size_MHz": 17.9, "highest_NQR_line_MHz": 9.07}, "Cl2": {"Vzz_1e21_V_per_m2": 9.4, "asymmetry": 0.07, "Vzz_axis": "towards a neighbouring Fe", "isotope": "35Cl", "quadrupole_coupling_size_MHz": 18.6, "highest_NQR_line_MHz": 9.29}, "Cl3": {"Vzz_1e21_V_per_m2": -17.2, "asymmetry": 0.9, "Vzz_axis": "at 89° to its shortest bond (to Pt)", "isotope": "35Cl", "quadrupole_coupling_size_MHz": 34.0, "highest_NQR_line_MHz": 19.2}}}, "structure": {"cell": {"a": 12.664, "b": 6.719, "c": 6.808, "beta": 92.22}, "sites": [["Fe", "4i", 0.1745, 0, 0.3149], ["Pt", "2a", 0, 0, 0], ["Cl", "4i", 0.2122, 0, 0.6273], ["Cl", "4i", 0.3059, 0, 0.1261], ["Cl", "8j", 0.0484, 0.2382, 0.231]], "relaxed_in": "r²SCAN+U+rVV10 (U = 2.5 eV on Fe)", "starting_structure": "a calculated one from the Alexandria database"}, "ground_state": {"method": "r²SCAN+U+rVV10", "program": "dft", "energy_above_hull_meV_per_atom": 134, "magnetic_order": "antiferromagnetic"}, "notes_on_the_results": {"notes": ["In 10²¹ V/m², Vzz comes out as −21.8 (asymmetry 0.09) at Pt. That isn't given as a value, since it's what is left of large parts that cancel, on which our codes have disagreed.", "By Löwdin's projections, Cl1's p orbital along the axis of Vzz holds 1.73 electrons, and the two across it 1.89 each on average; Cl2's p orbital along the axis of Vzz holds 1.73 electrons, and the two across it 1.89 each on average; Cl3's p orbital along the axis of Vzz holds 1.95 electrons, and the two across it 1.70 each on average. These counts move charge from anions to cations, so they compare only between sites with like neighbours, and to about 0.03 electron. In our tests such counts followed large changes of a gradient, but not always those of about 10%.", "Where the asymmetry is near 1, Vzz's sign and axis say little."]}, "run_times": {"this_property": ["r²SCAN+U+rVV10 single point with electric field gradients (22 atoms, 72 k-points, spin-polarised): 28 s on 16 vCPUs (AMD EPYC).", "r²SCAN+U+rVV10 single point (22 atoms, 72 k-points, spin-polarised): 29 s on 16 vCPUs (AMD EPYC).", "Together these used 15 vCPU-minutes."]}}